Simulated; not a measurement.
{"step": "HfNBr2* → HfBr2* + N*", "face": "HfN(100)", "about": "Part of a network of reactions for the thermal atomic layer deposition of HfN on itself. The slab was cut from the crystal at rev-vdW-DF2's lattice (a = 4.529 Å), and is 6.9 Å thick, with its lowest 50% of atoms held and Hf and N outermost. In rev-vdW-DF2 it had the lowest surface energy of 6 endings with the film's own formula, of 6 low-index faces that aren't polar, each in its smallest cell. In rev-vdW-DF2's tests of this slab with Cl, CO and an adatom, a finer k-mesh than the energies' moved an energy of adsorption by up to 0.02 eV (1.1%), a wider cell (where the site was the same) by 0.01 eV (0.6%), and more held layers by 0.07 eV (3.0%), where the percentages are of those energies' mean size. Its low work function can bring the program's warning of density in the vacuum, but 7.5 Å more vacuum moved the energies of NH₃, NH₂ and Br by at most 0.001 eV (0.1% of their binding). Vibrations are taken on a rigid slab, so by the reduced mass the stretch of a bond to one of its N, other than H's, can be a quarter or more too low.", "method": "Plane-wave PAW DFT in our DFT code. rev-vdW-DF2 made the structures and vibrations, from starts that learned potentials proposed, and r²SCAN+rVV10, optB88-vdW and RPBE are single points on those structures. optB88-vdW is close kin to rev-vdW-DF2, so their agreement shows little, and RPBE has no dispersion, so it binds large fragments too weakly. A star marks what is adsorbed. Each fragment is alone in its cell on a clean face, where a film that grows is crowded and rough. Energies are electronic, with no zero-point energy unless they say so. The slab is Hf40N40, with its lowest 40 atoms held, in a cell of 1.03 nm² by 25 Å, with a dipole correction. Its k-mesh is 2×2 shifted for structures and 3×3 for energies, which are extrapolated from a Gaussian smearing of 0.2 eV. Each energy had a search for lower electronic states. rev-vdW-DF2's also tested for a magnet, and the other methods have spin only where it found one. Wavenumbers are with the slab held still, so by the reduced mass the stretch of a bond to one of its atoms is too low, by up to about half where that atom is much the lighter. Reactants and products are each at their lowest found, and apart, from runs that aren't among those timed here. Atoms count as bonded within 1.22 times the sum of their covalent radii plus 0.1 Å, and hollows of different stacking aren't told apart.", "search": "The learned potential PET-MAD began 18 scans and 40 guesses with the bonds half made, and refined the lowest, which it also tried at 24 other places. Another learned potential climbed from 32 copies of the lowest tops. DFT tried 1 of the lowest paths, and a lower one may exist. Moves between sites and conformers are taken to be faster than the step. One calculator jumped between all these structures, which is the likely cause of any warning on its trajectory's energy.", "known_errors": ["Against 15 barriers of small molecules on Ru, Rh, Ir and NiAl, derived from measurements (three are those of functionals that match molecular beams, one of them RPBE), the mean absolute error was 0.41 eV (46% of the mean size) in rev-vdW-DF2, 0.50 (55%) in r²SCAN+rVV10, 0.35 (39%) in optB88-vdW and 0.16 (18%) in RPBE. On average rev-vdW-DF2 put the 7 from the gas 0.56 eV (77%) too low, the 5 splittings on the surface 0.29 eV (31%) too low and the 3 recombinations 0.28 eV (22%) too high. In rev-vdW-DF2, 29 differences between them of over 0.2 eV (0.87 on average) were 58% off, and 86% had the right sign. So rev-vdW-DF2 missed our pass mark (0.2 eV and 25%, with differences under 50% off and 85% right in sign). RPBE met it. Trends between faces are barely tested. No measured case had a halogen, a precursor or a large ligand, or was on Mo or a silicide.", "In all 26 whole reactions that were checked against tabulated enthalpies (of metal halides, carbonyls and RuO₄), all four methods put the way from the gaseous precursor to the film too far uphill, by a mean 1.6 to 1.9 eV a molecule (47% to 57% of the mean size). Their spread doesn't show this error, and how it's shared among the steps is unknown.", "A random 162 steps were searched again on PET-MAD alone, about three times as hard and from another seed. In rev-vdW-DF2 its top was over 0.1 eV lower (about 14% of a typical barrier) in 24, and that much higher in 11. Only 10 of the lower ones were converged saddles that lead to the products, and those were at most 0.5 eV lower.", "As a test of the program alone, VASP made r²SCAN+rVV10 single points on the same structures for 1099 steps of smaller fragments without spin. Its barriers differed from our DFT code's by a mean 0.004 eV (0.6% of their mean size), and by at most 0.03."], "outcome": "The top is a saddle that was converged on DFT's forces, with a negative curvature along its mode. DFT relaxations from its two sides gave the structures before and after it. Those could stop at 0.05 eV/Å, so either may be a shelf and no true minimum.", "top_above_the_reactants_eV": {"rev-vdW-DF2": 3.12, "r²SCAN+rVV10": 3.1, "optB88-vdW": 3.05, "RPBE": 3.15, "range": "0.10 eV, 3% of their mean size (0.07 eV without RPBE)"}, "reaction_energy_eV": {"rev-vdW-DF2": 2.45, "r²SCAN+rVV10": 2.37, "optB88-vdW": 2.36, "RPBE": 2.43, "range": "0.09 eV, 4% of their mean size (0.09 eV without RPBE)", "signs": "agree"}, "rates": {"about": "By transition-state theory, at kT/h over the highest in free energy of the top and the two sides, with no tunnelling, diffusion or count of equivalent paths. Where two fragments meet, a constant is per site, and is to be multiplied by both coverages. The adsorbate's atoms vibrate harmonically on a rigid slab, with imaginary modes and those under 50 cm⁻¹ raised to that, which understates the entropy of what is loosely bound.", "°C": [200, 300, 400], "forward": {"rev-vdW-DF2_zero_point_change_to_the_top_eV": -0.04, "rev-vdW-DF2_prefactor_over_the_top_at_300_°C_per_s": "4.3e+12", "log10_rate_constant_per_s": {"rev-vdW-DF2": [-20.2, -14.4, -10.4], "r²SCAN+rVV10": [-20.1, -14.3, -10.3], "optB88-vdW": [-19.5, -13.8, -9.9], "RPBE": [-20.6, -14.8, -10.7], "range": [1.1, 1.0, 0.8], "range_without_RPBE": [0.7, 0.6, 0.5]}}, "backward": {"rev-vdW-DF2_zero_point_change_to_the_top_eV": -0.02, "rev-vdW-DF2_prefactor_over_the_top_at_300_°C_per_s": "3.4e+12", "log10_rate_constant_per_s": {"rev-vdW-DF2": [5.7, 6.9, 7.8], "r²SCAN+rVV10": [4.9, 6.3, 7.2], "optB88-vdW": [5.4, 6.7, 7.6], "RPBE": [5.0, 6.4, 7.3], "range": [0.8, 0.6, 0.6], "range_without_RPBE": [0.8, 0.6, 0.6]}}}, "in_rev-vdW-DF2": {"apart": {"HfNBr2*": "Hf to 4 Hf and 1 N; Br to 1 Hf (×2); N to 1 Hf", "HfBr2*": "Hf to 4 Hf and 1 N; Br to 1 Hf (×2)", "N*": "N to 2 Hf"}, "along_the_path": {"before": {"eV_against_the_top_on_the_structures_mesh": -3.08, "parting_Hf1–N4_Å": 1.86, "bonded": "Hf to 4 Hf and 1 N; Br to 1 Hf (×2); N to 1 Hf"}, "top": {"eV_against_the_top_on_the_structures_mesh": 0.0, "parting_Hf1–N4_Å": 2.86, "bonded": "Hf to 4 Hf and 1 N; Br to 1 Hf (×2); N to 2 Hf"}, "after": {"eV_against_the_top_on_the_structures_mesh": -0.47, "parting_Hf1–N4_Å": 3.92, "bonded": "Hf to 4 Hf and 1 N; Br to 1 Hf (×2); N to 2 Hf"}}, "at_the_top": {"bonds_to_the_slab_Å": {"Hf1–N(s)": [2.12], "Hf1–Hf(s)": [2.9, 3.09, 3.23, 3.33], "Br2–Hf(s)": [2.82], "Br3–Hf(s)": [2.81], "N4–Hf(s)": [2.02, 2.1]}, "own_bonds_Å": {"Hf1–Br2": 2.6, "Hf1–Br3": 2.61}, "bader_charge_e": -1.38, "bader_charges_e": {"Hf1": 1.35, "Br2": -0.68, "Br3": -0.66, "N4": -1.39}, "work_function_eV": {"clean": 2.87, "with_it": 3.67}, "d_band_centre_of_the_bonded_atoms_when_clean_eV": 1.44, "moment_of_the_cell_μB": 0.52, "largest_move_of_a_slab_atom_Å": 0.57, "wavenumbers_cm-1": "83i 46 52 63 98 101 142 182 202 241 319 565", "structure_Å": "Hf1 0.00 0.00 2.10; Br2 -2.33 0.91 2.82; Br3 2.18 -1.30 2.71; N4 1.93 2.06 1.63; Hf(s) -2.32 0.81 0.00; Hf(s) 0.70 1.92 0.03; Hf(s) 1.79 -1.28 -0.07; Hf(s) -1.30 -2.23 0.00; N(s) -0.23 -0.16 -0.01; Hf(s) 3.47 2.68 0.33"}}, "run_times": ["a search for a fragment's poses with the learned potential PET-MAD (84 atoms): 418 s on 16 vCPUs (AMD EPYC).", "a search for a step's saddles with the learned potential PET-MAD (84 atoms): 895 s on 16 vCPUs (Intel Xeon).", "rev-vdW-DF2 search for a saddle and its ends in our DFT code, with the learned potential PET-MAD choosing the steps (84 atoms): 1,115 s on 16 vCPUs (AMD EPYC).", "rev-vdW-DF2 relaxation of a slab in our DFT code (80 atoms): 41 s on 16 vCPUs (AMD EPYC).", "rev-vdW-DF2 single point on a slab in our DFT code, with a search for lower electronic states, 3 runs (80 to 84 atoms): 50 to 641 s each on 16 vCPUs (AMD EPYC, Intel Xeon).", "r²SCAN+rVV10 single point on a slab in our DFT code, with a search for lower electronic states, 2 runs (80 to 84 atoms): 185 to 2,258 s each on 16 vCPUs (AMD EPYC, Intel Xeon).", "optB88-vdW single point on a slab in our DFT code, with a search for lower electronic states, 2 runs (80 to 84 atoms): 68 to 1,554 s each on 16 vCPUs (AMD EPYC, Intel Xeon).", "RPBE single point on a slab in our DFT code, with a search for lower electronic states, 2 runs (80 to 84 atoms): 60 to 1,250 s each on 16 vCPUs (AMD EPYC, Intel Xeon).", "searches for saddles and their ends with a learned potential, and not DFT (84 atoms): 18 s on one shared H100.", "rev-vdW-DF2 force constants of an adsorbate by finite differences in our DFT code (84 atoms): 2,234 s on 16 vCPUs (Intel Xeon)."]}